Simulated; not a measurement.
{"formula": "Ca6Ga2Sn", "space_group": "Immm", "property": "orbital make-up of the electronic states", "method": {"name": "r²SCAN, with Löwdin's projections of the states", "program": "our DFT code", "known_error": "In our tests on 61 crystals, our DFT code and VASP agreed within 0.05 eV on a centre and 1 point on a share nine times in ten, but another choice of orbitals often changes a share by 10 to 60% of itself, and typically moves a centre by 0.1 eV, or by 0.3 for an early metal's d and 0.7 for a metal's p."}, "notes": ["Our DFT code projects the states on free atoms' orbitals, made orthogonal by Löwdin's method, and our own script averages over energy, so counts and shares are approximate.", "The values leave out spin–orbit coupling."], "caution": "The crystal's structure or ground state is in some doubt; see the notes after the results.", "values": {"filled_shells": null, "shares_at_the_fermi_level_percent": null}, "structure": {"cell": {"a": 9.935, "b": 10.123, "c": 11.086}, "sites": [["Ca", "8l", 0, 0.3045, 0.2462], ["Ca", "8m", 0.1869, 0, 0.1643], ["Ca", "8n", 0.2774, 0.3193, 0], ["Ga", "4g", 0, 0.1701, 0], ["Ga", "4i", 0, 0, 0.3859], ["Sn", "2b", 0, 0.5, 0.5], ["Sn", "2d", 0.5, 0, 0.5]], "relaxed_in": "r²SCAN", "starting_structure": "a calculated one from the Alexandria database"}, "ground_state": {"method": "r²SCAN", "program": "our DFT code", "energy_above_hull_meV_per_atom": 44, "magnetic_order": "ferromagnetic", "kind_of_order_is_decided_in_this_method": false}, "notes_on_the_results": {"notes": ["A run for this analysis departs from the ground state's: a moment differs by 0.82 μB. So one of the two isn't converged, or they are in different states. For that reason its figures, which follow, don't count as the crystal's values. Filled states per atom, of the shells that this analysis covers, with their centre, and in brackets their mean energies around the 10% and the 90% mark: Ga 4s, 1.6 electrons at −5.80 eV (−7.35 to −2.79); Ga 4p, 3.3 electrons at −1.29 eV (−3.47 to −0.30); Sn 5s, 1.7 electrons at −6.94 eV (−7.62 to −4.05); Sn 5p, 4.2 electrons at −1.57 eV (−2.77 to −0.60). Energies are from the Fermi level, and states are counted down to −17 eV. A shell may have gaps between its marks, and a little weight in a distant band can pull either one far out.", "A run for this analysis departs from the ground state's: a moment differs by 0.82 μB. So one of the two isn't converged, or they are in different states. For that reason its figures, which follow, don't count as the crystal's values. States at the Fermi level, per eV and per atom of each element: Ca 3d 0.391, Ga 4s 0.019, Ga 4p 0.592, Sn 5s 0.017 and Sn 5p 0.156. So the states there are 52% Ca 3d, 1% Ga 4s, 26% Ga 4p, 3% Sn 5p and 17% in other orbitals. The d shell of Ca is wide enough to take in part of its neighbours' states, so its share can be too high. All the states, of both spins, per eV and atom: 0.503 at the Fermi level. Below it they average 0.570 over 0.3 eV and 0.698 over 1.5 eV, and above it 0.766 and 0.642. Within 1.5 eV of the Fermi level, and averaged over about 0.1 eV, that density is highest (1.04) at +1.40 eV. It is lowest (0.30) at +0.70 eV.", "The remaining notes are on the crystal's structure and ground state.", "The magnetic order is undecided, since a rougher run with opposed spins, which are slight within the atomic spheres, ended near or below parallel spins and wasn't followed up. DFT often gives a metal weak moments that the real one lacks, so this one's may not be real."]}, "run_times": {"this_property": ["Our DFT code, r²SCAN single point with density of states, 8 runs (18 atoms, 10×10×10 k-mesh for the density of states, spin-polarised): from 4.0 min (5×5×5 k-mesh) to 11 min (8×8×8 k-mesh) on 16 vCPUs (Intel Xeon), summing to 64 min.", "Of these, the runs added for the analysis of the shells (methods run: r²SCAN) used 7.6 vCPU-hours.", "Of these, the runs added for the analysis of the Fermi level (methods run: r²SCAN) used 9.3 vCPU-hours.", "A calculation may also rest on runs that weren't added for it."]}}